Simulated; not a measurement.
{"formula": "Fe2MnGe", "space_group": "F-43m", "property": "magnetocrystalline anisotropy and orbital moments", "method": {"name": "r²SCAN with spin–orbit coupling, by second variation with a local stand-in for r²SCAN's exchange–correlation kernel in the spins' response", "program": "dft", "known_error": "We haven't tested its orbital moments against measurements."}, "notes": ["Orbital moments are means over a site's atoms, within atomic spheres, in second variation, and positive where parallel to the atom's spin.", "The finest k-mesh has 729 points, with 41 empty bands and a smearing of 0.1 eV.", "An element's sites are numbered as they come in the structure.", "The remaining notes are on the crystal's structure and ground state.", "r²SCAN puts the magnetic metals Cr, Fe and Co too low in energy beside many of their compounds, so one that has been made can seem unstable, most of all where that element is among its competing phases.", "r²SCAN can give a metal moments that are too large, or that the real one lacks, and can choose the wrong order."], "caution": "The crystal's structure or ground state is in some doubt; see the notes after the results.", "values": {"anisotropy_constant_MJ_per_m3": null, "spin_magnetisation_T": 1.96, "orbital_moments_μB": {"spins along a": {"Fe1": 0.055, "Fe2": 0.038, "Mn": 0.013}}}, "measured": ["Measured on Fe2MnGe (alloy, P63/mmc): saturation moment per atom 1.275 μB (10 K, SQUID magnetometry up to 5 T).", "Measured on Fe2MnGe (hexagonal DO19, P63/mmc): saturation moment per atom 1.255 μB (5 K, vibrating sample magnetometry).", "Measured on Fe2MnGe (alloy, P63/mmc): saturation moment per atom 1.375 μB (saturation magnetization)."], "structure": {"cell": {"a": 5.868}, "sites": [["Fe", "4a", 0, 0, 0], ["Fe", "4c", 0.25, 0.25, 0.25], ["Mn", "4b", 0.5, 0.5, 0.5], ["Ge", "4d", 0.75, 0.75, 0.75]], "relaxed_in": "r²SCAN", "starting_structure": "a calculated one from the Open Quantum Materials Database"}, "ground_state": {"method": "r²SCAN", "program": "dft", "energy_above_hull_meV_per_atom": 78, "magnetic_order": "ferromagnetic", "kind_of_order_is_decided_in_this_method": false}, "notes_on_the_results": {"notes": ["Spin–orbit coupling is added to the collinear state by second variation. In r²SCAN the spin moments within atomic spheres are Fe1 2.64, Fe2 2.67, Mn 3.36, Ge −0.06 μB.", "The crystal and its order are cubic, so to second order in the coupling no direction is favoured. The fourth-order constant that is left isn't calculated. In a metal it is usually some hundredths of a MJ/m³, but can be much more where an atom has a large orbital moment.", "The remaining notes are on the crystal's structure and ground state.", "The magnetic order is undecided, since the lowest states are too close to rank with confidence."]}, "run_times": {"this_property": ["r²SCAN single point with force-theorem magnetic anisotropy (4 atoms, 9×9×9 k-mesh, spin-polarised): 27 s on 4 vCPUs (AMD EPYC)."]}}